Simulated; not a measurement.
{"material": "CuZn(110) on WSi₂(110) (molybdenum disilicide structure)", "family": "metal films on silicides and a germanide", "design": {"metal": "CuZn(110)", "substrate": "WSi2(110)"}, "interface": "CuZn(110) on WSi₂(110) (molybdenum disilicide structure)", "metal_structure": "caesium chloride", "model": "A clean film on a clean face, at 0 K. It is strained to a common cell with at least six of its atoms to a layer, and never to a smaller one or a multiple of that, even where the two lattices match, so it usually meets the face at many different sites. The work of adhesion is the work to part them, or twice the metal's surface energy if that is less. The contact angle follows from it by the Young–Dupré equation.", "method": "r²SCAN+rVV10 with PAW at 450 eV, in the DFT code. The learned potential PET-MAD searched for the face's reconstruction and the film's placing, and DFT relaxed the lowest that it found, with the ceramic's lower half held and the film's outer layers rigid. There is no dipole correction. Each material's crystal and surface energy, and an insulator's band edges, were calculated once beforehand, and aren't among this design's timed runs.", "check_against_measurements": {"summary": "No measurement of wetting was found for these crystals, so the values are unchecked. On insulating oxides and halides, the same method's changes were 0.73 J/m² off, against 0.84 for predicting none.", "properties": {}}, "warnings": ["The film is perfectly ordered, and none of its elements is let gather at a face. Its contact angle is only formal."], "work_of_adhesion_J_per_m2": 3.04, "work_to_part_J_per_m2": 3.04, "work_to_part_before_sides_relax_J_per_m2": 3.39, "work_to_part_by_PET_MAD_J_per_m2": 2.56, "given_back_as_sides_relax_J_per_m2": {"film": 0.24, "ceramic": 0.1}, "contact_angle_degrees": 28, "metal_surface_energy_J_per_m2": 1.61, "ceramic_surface_energy_mean_of_both_faces_J_per_m2": 2.69, "first_layer_above_highest_ceramic_atom_angstrom": 2.13, "first_layer_to_nearest_ceramic_atom": {"Cu–W": {"least_angstrom": 2.87, "mean_angstrom": 2.93, "film_atoms": 6, "film_atoms_near_the_least": 6, "near_means_within_angstrom": 0.35}, "Cu–Si": {"least_angstrom": 2.33, "mean_angstrom": 2.34, "film_atoms": 6, "film_atoms_near_the_least": 6, "near_means_within_angstrom": 0.35}, "Zn–W": {"least_angstrom": 2.58, "mean_angstrom": 2.78, "film_atoms": 6, "film_atoms_near_the_least": 5, "near_means_within_angstrom": 0.35}, "Zn–Si": {"least_angstrom": 2.64, "mean_angstrom": 2.91, "film_atoms": 6, "film_atoms_near_the_least": 5, "near_means_within_angstrom": 0.35}}, "in_the_top_angstrom_of_a_cell_of_the_bare_face": "2 Si and 1 W", "area_angstrom2": 70.7, "film_principal_strains": [0.0344, -0.0467], "angle_as_laid_between_film_shortest_in_plane_bond_and_face_shortest_repeat_degrees": 7.5, "k_mesh": [3, 3, 1], "crystals": ["WSi₂ is indexed in I4/mmm, with a = 3.205 Å, c = 7.796 Å, as DFT relaxed it. It started from the Crystallography Open Database's entry 1532195, which PET-MAD relaxed first.", "CuZn is indexed in Pm-3m, with a = 2.906 Å, as DFT relaxed it. It started from the Crystallography Open Database's entry 9008814, which PET-MAD relaxed first."], "structure_relaxed_by_PET_MAD": {"cell_angstrom": [[-0.049, 7.838, 0.0], [-9.018, 0.0, 0.0], [0.0, 0.0, 26.309]], "elements": ["W", "W", "W", "W", "Si", "Si", "Si", "Si", "Si", "Si", "Si", "Si", "W", "W", "W", "W", "Si", "Si", "Si", "Si", "Si", "Si", "Si", "Si", "W", "W", "W", "W", "Si", "Si", "Si", "Si", "Si", "Si", "Si", "Si", "W", "W", "W", "W", "Si", "Si", "Si", "Si", "Si", "Si", "Si", "Si", "Zn", "Zn", "Zn", "Zn", "Zn", "Zn", "Cu", "Cu", "Cu", "Cu", "Cu", "Cu", "Zn", "Zn", "Zn", "Zn", "Zn", "Zn", "Cu", "Cu", "Cu", "Cu", "Cu", "Cu", "Zn", "Zn", "Zn", "Zn", "Zn", "Zn", "Cu", "Cu", "Cu", "Cu", "Cu", "Cu", "Zn", "Zn", "Zn", "Zn", "Zn", "Zn", "Cu", "Cu", "Cu", "Cu", "Cu", "Cu"], "positions_angstrom": [[-3.418, 5.877, 5.678], [-1.139, 1.958, 5.678], [-7.927, 5.877, 5.678], [-5.648, 1.958, 5.678], [-1.136, 7.204, 5.501], [-7.875, 3.285, 5.501], [-5.645, 7.204, 5.501], [-3.366, 3.285, 5.501], [-5.7, 4.55, 5.5], [-3.421, 0.632, 5.5], [-1.191, 4.55, 5.5], [-7.93, 0.632, 5.5], [-6.788, 3.919, 7.82], [-4.509, 0.0, 7.82], [-2.279, 3.919, 7.82], [0.0, 0.0, 7.82], [-4.531, 5.231, 7.82], [-2.253, 1.312, 7.82], [-9.04, 5.231, 7.82], [-6.762, 1.312, 7.82], [-2.305, 6.526, 7.82], [-0.026, 2.607, 7.82], [-6.814, 6.526, 7.82], [-4.535, 2.607, 7.82], [-3.417, 5.876, 10.069], [-1.139, 1.961, 10.069], [-7.926, 5.876, 10.065], [-5.65, 1.96, 10.065], [-1.162, 7.188, 10.069], [-7.898, 3.271, 10.073], [-5.674, 7.185, 10.063], [-3.389, 3.268, 10.062], [-5.675, 4.562, 10.076], [-3.393, 0.646, 10.07], [-1.166, 4.566, 10.063], [-7.9, 0.647, 10.066], [-6.79, 3.917, 12.313], [-4.581, 7.839, 12.277], [-2.277, 3.916, 12.304], [-9.043, 7.831, 12.279], [-4.515, 5.196, 12.303], [-2.266, 1.276, 12.338], [-9.081, 5.235, 12.292], [-6.758, 1.295, 12.336], [-2.292, 6.559, 12.339], [-0.042, 2.636, 12.303], [-6.809, 6.532, 12.339], [-4.492, 2.6, 12.291], [-9.798, 7.829, 14.788], [-9.694, 11.771, 14.652], [-12.778, 7.847, 14.768], [-12.928, 11.741, 14.656], [-15.809, 7.837, 14.756], [-15.827, 11.76, 14.94], [-8.174, 9.77, 14.37], [-8.134, 5.898, 14.362], [-11.255, 9.914, 14.602], [-11.298, 5.758, 14.605], [-14.47, 9.776, 14.368], [-14.414, 5.913, 14.384], [-9.768, 9.793, 16.639], [-9.758, 5.892, 16.628], [-12.828, 9.796, 16.614], [-12.806, 5.891, 16.635], [-15.816, 9.812, 16.649], [-15.784, 5.874, 16.65], [-8.268, 7.837, 16.795], [-8.367, 11.768, 16.801], [-11.297, 7.846, 16.747], [-11.313, 11.757, 16.697], [-14.307, 7.847, 16.786], [-14.262, 11.757, 16.796], [-9.788, 7.848, 18.754], [-9.812, 11.767, 18.754], [-12.794, 7.848, 18.754], [-12.818, 11.767, 18.754], [-15.8, 7.848, 18.754], [-15.824, 11.767, 18.754], [-8.297, 9.808, 18.754], [-8.272, 5.889, 18.754], [-11.303, 9.808, 18.754], [-11.278, 5.889, 18.754], [-14.309, 9.808, 18.754], [-14.284, 5.889, 18.754], [-9.8, 9.808, 20.809], [-9.776, 5.889, 20.809], [-12.806, 9.808, 20.809], [-12.781, 5.889, 20.809], [-15.812, 9.808, 20.809], [-15.787, 5.889, 20.809], [-8.285, 7.848, 20.809], [-8.309, 11.767, 20.809], [-11.29, 7.848, 20.809], [-11.315, 11.767, 20.809], [-14.296, 7.848, 20.809], [-14.321, 11.767, 20.809]]}, "structure_relaxed_by_DFT": {"cell_angstrom": [[-0.049, 7.838, 0.0], [-9.018, 0.0, 0.0], [0.0, 0.0, 26.309]], "elements": ["W", "W", "W", "W", "Si", "Si", "Si", "Si", "Si", "Si", "Si", "Si", "W", "W", "W", "W", "Si", "Si", "Si", "Si", "Si", "Si", "Si", "Si", "W", "W", "W", "W", "Si", "Si", "Si", "Si", "Si", "Si", "Si", "Si", "W", "W", "W", "W", "Si", "Si", "Si", "Si", "Si", "Si", "Si", "Si", "Zn", "Zn", "Zn", "Zn", "Zn", "Zn", "Cu", "Cu", "Cu", "Cu", "Cu", "Cu", "Zn", "Zn", "Zn", "Zn", "Zn", "Zn", "Cu", "Cu", "Cu", "Cu", "Cu", "Cu", "Zn", "Zn", "Zn", "Zn", "Zn", "Zn", "Cu", "Cu", "Cu", "Cu", "Cu", "Cu", "Zn", "Zn", "Zn", "Zn", "Zn", "Zn", "Cu", "Cu", "Cu", "Cu", "Cu", "Cu"], "positions_angstrom": [[-3.418, 5.877, 5.678], [-1.139, 1.958, 5.678], [-7.927, 5.877, 5.678], [-5.648, 1.958, 5.678], [-1.136, 7.204, 5.501], [-7.875, 3.285, 5.501], [-5.645, 7.204, 5.501], [-3.366, 3.285, 5.501], [-5.7, 4.55, 5.5], [-3.421, 0.632, 5.5], [-1.191, 4.55, 5.5], [-7.93, 0.632, 5.5], [-6.788, 3.919, 7.82], [-4.509, 0.0, 7.82], [-2.279, 3.919, 7.82], [0.0, 0.0, 7.82], [-4.531, 5.231, 7.82], [-2.253, 1.312, 7.82], [-9.04, 5.231, 7.82], [-6.762, 1.312, 7.82], [-2.305, 6.526, 7.82], [-0.026, 2.607, 7.82], [-6.814, 6.526, 7.82], [-4.535, 2.607, 7.82], [-3.415, 5.877, 10.094], [-1.143, 1.962, 10.092], [-7.926, 5.873, 10.064], [-5.649, 1.966, 10.066], [-1.171, 7.189, 10.1], [-7.909, 3.269, 10.098], [-5.679, 7.18, 10.077], [-3.39, 3.266, 10.087], [-5.667, 4.57, 10.099], [-3.387, 0.651, 10.099], [-1.168, 4.574, 10.086], [-7.896, 0.658, 10.078], [-6.792, 3.92, 12.315], [-4.605, 7.848, 12.264], [-2.277, 3.92, 12.32], [-9.018, 7.827, 12.262], [-4.514, 5.199, 12.333], [-2.265, 1.263, 12.43], [-9.082, 5.256, 12.319], [-6.761, 1.3, 12.343], [-2.296, 6.578, 12.431], [-0.048, 2.638, 12.329], [-6.809, 6.534, 12.342], [-4.494, 2.588, 12.321], [-9.886, 7.828, 14.705], [-9.595, 11.78, 14.57], [-12.685, 7.852, 14.685], [-13.025, 11.734, 14.574], [-15.81, 7.838, 14.646], [-15.827, 11.761, 14.89], [-8.187, 9.748, 14.343], [-8.133, 5.921, 14.354], [-11.24, 10.008, 14.594], [-11.305, 5.666, 14.599], [-14.477, 9.756, 14.36], [-14.41, 5.936, 14.361], [-9.762, 9.796, 16.588], [-9.752, 5.89, 16.562], [-12.83, 9.799, 16.548], [-12.814, 5.89, 16.58], [-15.82, 9.799, 16.593], [-15.782, 5.887, 16.593], [-8.28, 7.838, 16.701], [-8.348, 11.77, 16.752], [-11.295, 7.846, 16.69], [-11.313, 11.76, 16.594], [-14.299, 7.848, 16.692], [-14.282, 11.757, 16.744], [-9.788, 7.845, 18.674], [-9.812, 11.764, 18.674], [-12.793, 7.845, 18.674], [-12.818, 11.764, 18.674], [-15.799, 7.845, 18.674], [-15.824, 11.764, 18.674], [-8.297, 9.804, 18.674], [-8.272, 5.886, 18.674], [-11.302, 9.804, 18.674], [-11.278, 5.886, 18.674], [-14.308, 9.804, 18.674], [-14.284, 5.886, 18.674], [-9.8, 9.804, 20.729], [-9.775, 5.886, 20.729], [-12.806, 9.804, 20.729], [-12.781, 5.886, 20.729], [-15.812, 9.804, 20.729], [-15.787, 5.886, 20.729], [-8.284, 7.845, 20.729], [-8.309, 11.764, 20.729], [-11.29, 7.845, 20.729], [-11.315, 11.764, 20.729], [-14.296, 7.845, 20.729], [-14.321, 11.764, 20.729]]}, "run_times": ["search of a film's placings with PET-MAD (96 atoms): 88 s on 16 vCPUs (AMD EPYC).", "r²SCAN+rVV10 relaxation of a slab, 5 runs (48 to 96 atoms): 28 to 257 s each on 16 vCPUs (AMD EPYC, Intel Xeon)."]}